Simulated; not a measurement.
{"formula": "C14H14IN3O2", "space_group": "P-1", "property": "band gap", "method": {"name": "HSE06, without phonons or spin–orbit coupling, but for the values that name the coupling", "program": "dft", "known_error": "In our tests on crystals of molecules or rare-gas atoms, HSE06's gap was 2 to 4.6 eV narrower than our G₀W₀'s and 3.8 narrower than one measured band gap, though 0.3 above one edge of absorption."}, "notes": ["The change that spin–orbit coupling makes to the gap is from HSE06 made self-consistent with it.", "Coordinates of k are in the reciprocal axes of the conventional cell."], "values": {"band_gap_eV": 4.29, "gap_type": "indirect", "valence_top_at": "zone-boundary point k = (0, 0, 0.5)", "conduction_bottom_at": "zone-boundary point k = (0.5, 0, −0.5)", "least_direct_gap_eV": 4.34, "least_direct_gap_at": "zone-boundary point k = (0.5, 0, 0)", "band_gap_with_spin_orbit_eV": 4.29, "least_direct_gap_with_spin_orbit_eV": 4.35}, "structure": {"cell": {"a": 7.185, "b": 9, "c": 11.978, "alpha": 97.79, "beta": 107.77, "gamma": 102.53}, "sites": [["C", "2i", 0.0166, 0.3489, 0.0773], ["C", "2i", 0.0175, 0.3392, 0.3794], ["C", "2i", 0.0331, 0.7054, 0.8287], ["C", "2i", 0.0609, 0.7451, 0.0368], ["C", "2i", 0.1598, 0.8552, 0.8499], ["C", "2i", 0.1905, 0.8946, 0.0601], ["C", "2i", 0.2373, 0.9477, 0.9656], ["C", "2i", 0.2746, -0.0019, 0.1836], ["C", "2i", 0.3064, 0.8546, 0.3545], ["C", "2i", 0.4328, 0.565, 0.8717], ["C", "2i", 0.4646, 0.5604, 0.6824], ["C", "2i", 0.4655, 0.8009, 0.4191], ["C", "2i", 0.4725, 0.6516, 0.5922], ["C", "2i", 0.4738, 0.7219, 0.5131], ["H", "2i", 0.0197, 0.7016, 0.1087], ["H", "2i", 0.0836, 0.2416, 0.393], ["H", "2i", 0.0971, 0.4362, 0.4564], ["H", "2i", 0.1148, 0.4657, 0.0956], ["H", "2i", 0.1437, 0.6975, 0.6324], ["H", "2i", 0.1549, 0.032, 0.2104], ["H", "2i", 0.2029, 0.9003, 0.7795], ["H", "2i", 0.2904, 0.471, 0.8363], ["H", "2i", 0.3375, 0.0637, 0.982], ["H", "2i", 0.3309, 0.4581, 0.645], ["H", "2i", 0.386, 0.1041, 0.1875], ["H", "2i", 0.4002, 0.4834, 0.2931], ["H", "2i", 0.4307, 0.645, 0.948], ["H", "2i", 0.4395, 0.4858, 0.0993], ["O", "2i", 0.0472, 0.3966, 0.2791], ["O", "2i", 0.4537, 0.6533, 0.7849], ["N", "2i", 0.3754, 0.9222, 0.2755], ["N", "2i", 0.3809, 0.1615, 0.6259], ["N", "2i", 0.4364, 0.0891, 0.7122], ["I", "2i", 0.0252, 0.8414, 0.3699]], "relaxed_in": "r²SCAN+rVV10", "starting_structure": "a measured one from the Crystallography Open Database"}, "ground_state": {"method": "r²SCAN+rVV10", "program": "dft", "energy_above_hull_meV_per_atom": 366, "band_gap_eV": 3.43, "band_gap_with_spin_orbit_eV": 3.43, "magnetic_order": "none"}, "run_times": {"this_property": ["HSE06 single point with band energies, 2 runs (68 atoms): 20 s (8 k-points, bands at 2 k-points) and 46 s (12 k-points, bands at 6 k-points) on 32 vCPUs.", "HSE06+SOC single point with band energies (68 atoms, 8 k-points, bands at 2 k-points): 4.1 min on 32 vCPUs (Intel Xeon).", "Together these used 2.8 vCPU-hours."]}}